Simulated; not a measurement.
{"formula": "AgBiSeS", "space_group": "P6_3mc", "property": "dielectric response", "method": {"name": "r²SCAN perturbation theory for the field, and r²SCAN+rVV10 finite displacements for the vibrations, at 0 K", "program": "dft", "known_error": "In our tests of r²SCAN on salts of Pb or Bi, without spin–orbit coupling, the static permittivity was typically 17% from the measured one and up to 68% (12 crystals), and the electronic permittivity was typically 26% too low where it was over 10 (6 crystals)."}, "notes": ["r²SCAN can greatly overstate the polar distortion of a salt of Pb or Bi, and the frequencies and the static permittivity may then be well off.", "The indices and the reflectance, at normal incidence, hold well below the gap and above the vibrations, and the polarisability is by Clausius and Mossotti's relation. A single permittivity is a mean over directions, and the single index and the reflectance follow from the mean electronic permittivity. The principal indices are listed lowest first, and the birefringence is their spread.", "Tensors have x along a and y in the plane of a and b, and a Born tensor is that of the atom at its site's listed position, with a row for each direction of the field.", "The listed frequencies are harmonic, at Γ and transverse, with each degenerate set given once, and a negative one is imaginary. Stability away from Γ wasn't calculated.", "The static permittivity is for a cell that keeps its shape, so it leaves out any part from a piezoelectric strain.", "The remaining notes are on the crystal's structure and ground state.", "r²SCAN+rVV10 puts Cu's and Ag's filled d levels too high, so such a compound's gap is typically 0.6 to 1.1 eV too narrow, and can close.", "With spin–orbit coupling a gap in r²SCAN+rVV10 is usually too narrow, so it needn't be nearer the real one than the gap without."], "caution": "Some of these results are doubtful; see the notes after them.", "structure": {"cell": {"a": 4.143, "c": 13.876}, "sites": [["Ag", "2a", 0, 0, 0], ["Bi", "2b", "1/3", "2/3", 0.2227], ["Se", "2b", "1/3", "2/3", 0.5909], ["S", "2a", 0, 0, 0.3233]], "relaxed_in": "r²SCAN+rVV10", "starting_structure": "a calculated one from the Alexandria database"}, "values": {"static_permittivity": 53.3, "electronic_permittivity": 12.7, "ionic_permittivity": 40.5, "refractive_index": 3.57, "principal_refractive_indices": [3.051, 3.804, 3.804], "birefringence": 0.753, "reflectance_below_the_gap": 0.316, "electronic_polarisability_Å3_per_formula_unit": 19.6, "static_permittivity_tensor": [[74.1, 0, 0], [0, 74.1, 0], [0, 0, 11.6]], "electronic_permittivity_tensor": [[14.5, 0, 0], [0, 14.5, 0], [0, 0, 9.31]], "born_charges_e": [{"site": "Ag", "mean": 1.47, "tensor": [[1.5, 0, 0], [0, 1.5, 0], [0, 0, 1.41]]}, {"site": "Bi", "mean": 5.2, "tensor": [[6.74, 0, 0], [0, 6.74, 0], [0, 0, 2.12]]}, {"site": "Se", "mean": -3.29, "tensor": [[-3.95, 0, 0], [0, -3.95, 0], [0, 0, -1.98]]}, {"site": "S", "mean": -3.38, "tensor": [[-4.3, 0, 0], [0, -4.3, 0], [0, 0, -1.55]]}], "infrared_active_frequencies_cm-1": [55, 88, 116, 148, 193, 293], "permittivity_that_each_adds": [10.5, 27.1, 0.09, 0.52, 2.16, 0.16], "other_optical_frequencies_cm-1": [-4, 60, 70, 94, 102, 160, 192, 301], "highest_polar_longitudinal_frequency_cm-1": 301}, "ground_state": {"method": "r²SCAN+rVV10", "program": "dft", "energy_above_hull_meV_per_atom": 24, "magnetic_order": "none"}, "notes_on_the_results": {"notes": ["The least direct gap is only 1.22 eV in r²SCAN+rVV10, whose gaps are usually too narrow, and spin–orbit coupling is left out, so the electronic permittivity and the figures that follow from it may be far off.", "Of the 40.5 that the ions add to the mean permittivity, 27.1 comes from the vibration at 88 cm⁻¹ (kinetic energy 50% Se, 27% Ag and 17% S) and 10.5 from that at 55 cm⁻¹ (46% Ag and 44% Bi).", "The lowest optical vibration's kinetic energy is 58% Bi and 28% Ag, and the highest one's 91% S.", "The lowest frequency is too near zero to tell whether the crystal would distort, since for such a vibration a real one under 20 cm⁻¹ can't be told from an imaginary one."]}, "run_times": {"this_property": ["r²SCAN+rVV10 finite-difference Γ-point phonons with their ground state (8 atoms, 192 k-points): 37 s on 16 vCPUs (AMD EPYC).", "r²SCAN DFPT permittivity and Born charges with their ground state (8 atoms, 192 k-points, 676-point k-mesh for the density and further k-points of its own for the field's response): 82 s on 16 vCPUs (AMD EPYC).", "Together these used 32 vCPU-minutes."]}}